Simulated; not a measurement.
{"formula": "Au7In3", "space_group": "P-1", "property": "orbital make-up of the electronic states", "method": {"name": "r²SCAN, with Löwdin's projections of the states", "program": "our DFT code", "known_error": "In our tests on 61 crystals, our DFT code and VASP agreed within 0.05 eV on a centre and 1 point on a share nine times in ten, but another choice of orbitals often changes a share by 10 to 60% of itself, and typically moves a centre by 0.1 eV, or by 0.3 for an early metal's d and 0.7 for a metal's p."}, "notes": ["Our DFT code projects the states on free atoms' orbitals, made orthogonal by Löwdin's method, and our own script averages over energy, so counts and shares are approximate.", "A shell's centre is the mean energy of the middle 80% of its filled states, over all its element's atoms, and its marks are the means around their 10% and 90% points. Its count includes its share of the bonds, so a formally empty shell has one too.", "Energies are from the Fermi level, and states are counted down to −12 eV, or −17 for In 5s and In 5p. A shell may have gaps between its marks, so its centre is a mean and needn't be a level. Weight in a distant band can pull a mark far out, and the centre too.", "Densities of states are of both spins, and are converged to about 5%, except beside narrow peaks and in dips. Those at the Fermi level are averaged over about 0.1 eV, so beside a steep edge they take in its tail.", "The rest of the states lies in shells that aren't named, such as most elements' outer s, or in no orbital, as between the atoms. Most metals' empty p shells aren't projected on, so their neighbours' counts and shares take in part of that weight.", "These states are calculated without spin–orbit coupling, which would split Au 5d and In 5p."], "caution": "The crystal's structure or ground state is in some doubt; see the notes after the results.", "values": {"filled_shells": {"Au 5d": {"electrons_per_atom": 9.7, "centre_eV": -4.59, "lower_mark_eV": -6.2, "upper_mark_eV": -3.0}, "In 5s": {"electrons_per_atom": 1.4, "centre_eV": -5.78, "lower_mark_eV": -8.8, "upper_mark_eV": -1.0}, "In 5p": {"electrons_per_atom": 2.2, "centre_eV": -3.92, "lower_mark_eV": -7.4, "upper_mark_eV": -0.6}}, "states_at_the_fermi_level_per_eV_per_atom": 0.3, "mean_states_per_eV_per_atom_in_ranges_from_the_fermi_level": {"−1.5 to 0 eV": 0.33, "−0.3 to 0 eV": 0.32, "0 to 0.3 eV": 0.29, "0 to 1.5 eV": 0.28}, "shares_at_the_fermi_level_percent": {"In 5p": 36, "Au 5d": 19, "In 5s": 13, "the rest": 31}, "states_at_the_fermi_level_per_eV_per_atom_of_its_element": {"Au 5d": 0.082, "In 5s": 0.13, "In 5p": 0.36}}, "structure": {"cell": {"a": 4.792, "b": 5.71, "c": 7.641, "alpha": 72.07, "beta": 84.76, "gamma": 85.66}, "sites": [["Au", "1a", 0, 0, 0], ["Au", "2i", 0.2674, 0.7015, 0.6228], ["Au", "2i", 0.2971, 0.0726, 0.2733], ["Au", "2i", 0.4734, 0.6857, 0.1064], ["In", "1c", 0, 0.5, 0], ["In", "2i", 0.1913, 0.2352, 0.6026]], "relaxed_in": "r²SCAN", "starting_structure": "a calculated one from the Alexandria database"}, "ground_state": {"method": "r²SCAN", "program": "our DFT code", "energy_above_hull_meV_per_atom": 24, "magnetic_order": "none"}, "notes_on_the_results": {"notes": ["Within 1.5 eV of the Fermi level the density of states, per eV and atom and averaged over about 0.1 eV, is highest (0.34) at −0.60 eV. Within 1.5 eV of the Fermi level it is lowest (0.25) at +1.00 eV.", "The remaining notes are on the crystal's structure and ground state.", "The crystal lies 24 meV per atom above another structure of this formula, one from the Materials Project in space group P-3c1."]}, "run_times": {"this_property": ["Our DFT code, r²SCAN single point with density of states (10 atoms, 280 k-points, 1,512-point k-mesh for the density of states): 43 s on 16 vCPUs (AMD EPYC)."]}}